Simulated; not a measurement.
{"formula": "LaGaO3", "space_group": "Pnma", "property": "large polarons", "method": {"name": "r²SCAN, by Fröhlich's model and Feynman's solution of it, from the band masses, the Born charges and the vibrations at Γ", "program": "dft", "known_error": "In our tests on six simple semiconductors and halides, the electrons' coupling lay within 20% of the value that follows from measurements in five (listed by Devreese, arXiv:cond-mat/0004497) and was half of it in CuCl (whose measured phonon we took from memory), and holes, edges of d or f bands and compounds of Pb, Bi or Po weren't tested."}, "notes": ["Masses are in electron masses, at the polar phonons' energy from each band edge, and α is the Fröhlich coupling. The model leaves out short-range forces, which can trap a carrier whatever its α.", "Here k is in the reciprocal vectors of the cell that is given.", "The remaining notes are on the crystal's structure and ground state.", "The gap in r²SCAN is typically 20 to 30% too narrow, by our tests."], "structure": {"cell": {"a": 5.501, "b": 7.782, "c": 5.522}, "sites": [["La", "4c", 0.0203, 0.25, 0.4947], ["Ga", "4a", 0, 0, 0], ["O", "4c", -0.0086, 0.25, 0.9307], ["O", "8d", 0.2261, 0.5371, 0.7267]], "relaxed_in": "r²SCAN", "starting_structure": "a measured one from the Crystallography Open Database"}, "values": {"electron_frohlich_coupling": 1.77, "electron_polaron_binding_meV": 122, "electron_polaron_mass_m_e": 0.68, "hole_frohlich_coupling": null, "hole_polaron_binding_meV": null, "hole_polaron_mass_m_e": null, "mean_longitudinal_polar_phonon_meV": 67}, "ground_state": {"method": "r²SCAN", "program": "dft", "energy_above_hull_meV_per_atom": 0, "magnetic_order": "none"}, "notes_on_the_results": {"notes": ["ε∞ is 4.63 and ε₀ is 27.1, and 1/ε∞ − 1/ε₀, as a mean over directions, is 0.179. The longitudinal polar modes that screen most lie between 60 and 81 meV.", "Electrons, at Γ: the conductivity mass is 0.48, and α uses ⟨√m⟩² = 0.48. Summed over the polar modes, α is 1.77, and with a mean phonon of 67 meV the length √(ħ/2mω) is 10.9 Å. The polaron is bound by 122 meV, and its mass is 0.68.", "Holes, at the zone-boundary point k = (0.5, 0, 0.5): the conductivity mass is 2.5, and α uses ⟨√m⟩² = 2.7, over 2 bands. Summed over the polar modes, α is 4.23, and with a mean phonon of 67 meV the length √(ħ/2mω) is 4.6 Å. The polaron is bound by 301 meV, and its mass is 9.1. With the band's anisotropy, the coupling adds to the polaron's mass, to first order, as α = 5.31 would in a round band. The bands' mixing, which is left out, would make the polaron heavier. By direction and band, the masses run from about 1.5 to 13 or more, so one mass stands for them only roughly. So heavy a carrier, with so short a length, may really be a small polaron, which this model doesn't describe. The conductivity mass and the polaron's mass are unsure, since they depend on how the band is interpolated and averaged between the calculated directions. The band is no ellipsoid, and by a rough estimate its warping could change the polaron's mass by over a fifth. None of these numbers for the holes counts as a value, since in r²SCAN another valley at a point near k = (0, 0, 0.45), or a flat stretch of the band, lies within 0.05 eV of their edge, and the model leaves that out.", "Each band within 0.12 eV of an edge is calculated out to 0.4 Å⁻¹ from it, and interpolated smoothly between the calculated directions. The conductivity mass is from the carriers' mean squared speed in those bands, by Boltzmann's weights. Their kT is set to two fifths of the phonons' energy, so that a parabolic band's current would be carried at that energy.", "For the coupling and the range of masses, a band is taken as a parabola in each direction, which understates α and the polaron's mass where it flattens further out. Where it doesn't reach the phonons' energy, the parabola is fitted where it comes nearest to that, and is rough. In the coupling, a split-off band counts by its Boltzmann factor at 300 K, or is left out if it's over 0.04 eV away and flat in some direction. A polaron's mass is the conductivity mass times the factor that Feynman's whole solution gives for the ellipsoid that best fits its band."]}, "run_times": {"this_property": ["r²SCAN DFPT Γ-point phonons, permittivity and Born charges with their ground state (20 atoms, 36 k-points, 144-point k-mesh for the field's response in a reduced basis): 3.9 min on 16 vCPUs (AMD EPYC).", "r²SCAN single point with band energies, 2 runs (20 atoms, 36 k-points, bands at 56 k-points): 5 to 8 s each on 16 vCPUs (AMD EPYC).", "r²SCAN single point with band energies, 3 runs (20 atoms, 36 k-points): from 6 s (bands at 14 k-points) to 10 s (bands at 38 k-points) on 4 vCPUs (AMD EPYC), summing to 25 s.", "Together these used 67 vCPU-minutes."]}}